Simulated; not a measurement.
{"formula": "La3YO6", "space_group": "Ia-3", "property": "barrier to an ion's migration", "of": {"ion": "La", "charge": 3, "mechanism": "vacancy", "path": "the easiest"}, "method": {"name": "r²SCAN in a supercell, on paths from nudged elastic bands in the learned potential PET-MAD", "program": "The DFT code, with UPET 0.3.1 and ASE 3.30 for the paths"}, "notes": ["The barrier is the least energy, above the lowest form of one isolated vacancy, at which the hops that were found join into an endless path. The energy to make the vacancy, its binding to other defects, and zero-point motion are left out.", "The supercell has 80 atoms and repeats every 11.2 Å, with the crystal's lattice held. The vacancy is made by removing La³⁺, against a uniform background charge, so no polaron goes with it. A real vacancy may take a lower charge than that.", "The potential's own values and the size corrections come from structures that the learned potential PET-MAD relaxed and DFT didn't. The potential was trained on r²SCAN, and has no notion of charge.", "Each energy has its own size correction, for the strain between the defect and its periodic copies, which the potential finds in a cell of 320 atoms. By a sum over point charges, the charge's interaction with its copies makes the barrier too high by about 1.3 eV divided by the static permittivity, which wasn't calculated.", "The search follows a limited number of forms and hops, and can miss a lower path.", "Fixed settings of the search for hops, unless a run says otherwise: BFGS relaxes the defect's forms to 0.015 eV/Å or for 150 steps, whichever comes first. A band starts with 5 to 9 images between its ends, and has springs of 1 eV/Å² and the improved tangent. FIRE moves it to 0.3 eV/Å or for 25 steps, and then, with its top image climbing and looser limits for the others, to 0.04 eV/Å or for 80 steps. A band that passes a resting place is split there. A top image that hasn't settled is then moved on its own, by BFGS. A hop is given up if its ends relax to other places, if over 0.12 eV/Å is left on its top image, or if an atom jumps over 2.2 Å between images. In a larger cell BFGS relaxes each form and saddle to 0.01 eV/Å or for 110 steps, with a saddle kept from moving along its band. Any band still running 120 minutes into the search is stopped, and so is any relaxation at 180 minutes.", "Fixed settings of DFT's correction of a hop: it takes up to 10 quasi-Newton steps, which start from the potential's force constants and move no atom over 0.2 Å. They end once the next is predicted to change the energy by under 0.02 eV, or 0.06 after the last that is allowed, and that change is added. A saddle whose first forces reach 0.15 eV/Å (rms) is also tested by a step off it, if any step is left.", "The remaining notes are on the crystal's structure and ground state.", "The gap in r²SCAN is typically 20 to 30% too narrow, by our tests."], "caution": "Some of these results are doubtful; see the notes after them.", "values": {"barrier_by_its_own_sites_alone_eV": 1.93, "path_crosses_the_crystal": "in all three directions", "hops_calculated_in_DFT": [{"between": "two La sites", "length_Å": 4.23, "saddle_above_the_lowest_form_eV": 1.93}, {"between": "two La sites", "length_Å": 3.73, "saddle_above_the_lowest_form_eV": 1.98}], "neighbours_of_the_moving_ion": {"at_the_limiting_saddle": "2 O at 2.12 to 2.23 Å", "nearest_other_atom_there": "O at 2.49 Å", "nearest_O_there_had_they_not_moved": "1.92 to 2.29 Å", "nearest_O_when_it_is_on_its_lattice_site": "6 at 2.41 to 2.46 Å"}, "size_correction_in_the_barrier_eV": 0.02, "by_the_learned_potential_alone": {"barrier_by_its_own_sites_alone_eV": 1.7, "energies_along_the_limiting_hop_without_size_correction_eV": [0.01, 0.3, 0.82, 1.37, 1.63, 1.56, 1.6, 1.68, 1.39, 0.41, 0.0], "limiting_hop_bows_by_Å": 0.8}}, "structure": {"cell": {"a": 11.192}, "sites": [["La", "24d", 0.2815, 0, 0.25], ["Y", "8a", 0, 0, 0], ["O", "48e", 0.0954, 0.1343, 0.6266]], "relaxed_in": "r²SCAN", "starting_structure": "an ordered model of a disordered alloy, made by putting other elements into a structure from the Materials Project or the Crystallography Open Database and relaxing it with the learned potential PET-OMat"}, "ground_state": {"method": "r²SCAN", "program": "dft", "energy_above_hull_meV_per_atom": 23, "magnetic_order": "none"}, "notes_on_the_results": {"notes": ["Only hops between La's own sites were tried, and the limiting one is 4.23 Å long, while Y has like sites 3.72 Å from them. A path by way of those is probably lower, so this needn't be La's real barrier. In three zinc-blende alloys, an ion's barrier by such long hops was 1.7 to 2.3 times that by short ones, at a composition where it had most of the sites.", "In the potential, and before any correction for the cell's size, the limiting hop has a resting place on the way, 0.12 eV below the saddle.", "On the potential's vacancy and saddle, r²SCAN found forces of 0.16 eV/Å (rms). Relaxing them in r²SCAN moved atoms by up to 0.07 Å. That took 1 step for the vacancy and 1 step for the saddle.", "In the supercell the potential has 1.68 eV for the saddle that limits its own easiest path, and on the same structures, with no atom moved, a second potential, PET-OMat, has 1.77 eV.", "The remaining notes are on the crystal's structure and ground state.", "Another structure of this formula, one built by analogy in space group R-3, lies 20 meV per atom below the crystal."]}, "run_times": {"this_property": ["The learned potential PET-MAD, relaxations and nudged elastic bands for a vacancy's hops (79 atoms, at least 2 paths, minima and saddles relaxed again with 319 atoms): 3.5 min on 16 vCPUs (AMD EPYC).", "The learned potential PET-MAD, finite-difference Hessian to precondition DFT's steps, 3 runs (79 atoms): 85 s to 1.7 min each on 4 vCPUs (AMD EPYC), summing to 4.8 min.", "r²SCAN single point, 8 runs (79 atoms, 1 k-point, charged cell): 29 to 47 s each on 4 vCPUs, summing to 5.2 min.", "Together these used 96 vCPU-minutes."]}}